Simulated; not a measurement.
{"formula": "Ca2MgWN4", "space_group": "Pmn2_1", "property": "Bader charges", "method": {"name": "r²SCAN, with Bader's analysis of the density", "program": "our DFT code", "known_error": "In our tests on over 100 crystals, our DFT code's and VASP's mean charges of an element differed by 0.01 e in the median, and by about 0.3 e at most, in perchlorates, where our DFT code's match a calculation with all the electrons."}, "notes": ["Sites are numbered by element in the order of the structure's list, and are given only where an element's atoms differ by 0.05 e or more.", "A Bader charge is not an oxidation state: in a salt it's usually smaller, and in an alloy it also counts how the atoms share the space.", "Our own script averages the atoms' charges, and gives any maximum of the density on a bond between two like atoms of a non-metal or metalloid to those atoms.", "The values leave out spin–orbit coupling.", "The remaining notes are on the crystal's structure and ground state.", "The gap in r²SCAN is typically 20 to 30% too narrow, by our tests."], "values": {"mean_charges_e": {"Ca": 1.49, "Mg": 1.7, "W": 2.41, "N": -1.77}, "charges_of_unlike_sites_e": {"N1": -1.76, "N2": -1.71, "N3": -1.81}, "mean_basin_volumes_Å3": {"Ca": 13.2, "Mg": 5.7, "W": 12.6, "N": 19.6}}, "structure": {"cell": {"a": 7.071, "b": 6.418, "c": 5.427}, "sites": [["Ca", "4b", 0.2471, 0.1762, 0], ["Mg", "2a", 0, 0.3476, 0.4828], ["W", "2a", 0, 0.6616, 0.9754], ["N", "2a", 0, 0.3936, 0.104], ["N", "2a", 0, 0.6379, 0.6376], ["N", "4b", 0.2273, 0.8069, 0.0517]], "relaxed_in": "r²SCAN", "starting_structure": "a calculated one from the Alexandria database"}, "ground_state": {"method": "r²SCAN", "program": "our DFT code", "energy_above_hull_meV_per_atom": 35, "magnetic_order": "none"}, "run_times": {"this_property": ["Our DFT code, r²SCAN single point with Bader charges (16 atoms, 160 k-points): 26 s on 4 vCPUs (AMD EPYC)."]}}